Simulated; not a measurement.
{"formula": "MgZnTe2", "space_group": "P-4m2", "property": "second-order optical susceptibility", "method": {"name": "r²SCAN perturbation theory to third order, for the electrons at low frequency with the ions held, on the structure from r²SCAN+rVV10", "program": "The DFT code, with our own scripts for the figures over directions", "known_error": "In our tests on 17 crystals with gaps over 1.5 eV in r²SCAN, a main entry was typically 15% from the one measured with infrared light and at worst 3 times it, in NaNO₂, and small entries were far rougher."}, "notes": ["The response has local fields but no excitons, and keeps r²SCAN's own gap, which is about 2.2 eV on its k-mesh, though a mesh can miss the band edges.", "d is half of χ⁽²⁾, in Voigt's notation with x, y and z along a, b and c. Symmetry, and Kleinman's at low frequency, gives the entries that aren't listed, and all change sign in the inverted crystal.", "A powder's d is Kurtz and Perry's root mean square over orientations, which ignores phase matching. The largest d is a size, without its sign.", "A direction in square brackets is a lattice vector's.", "The values leave out spin–orbit coupling.", "The remaining notes are on the crystal's structure and ground state.", "The gap in r²SCAN+rVV10 is typically 20 to 30% too narrow, by our tests.", "With spin–orbit coupling a gap in r²SCAN+rVV10 is usually too narrow, so it needn't be nearer the real one than the gap without."], "caution": "The crystal's structure or ground state is in some doubt; see the notes after the results.", "structure": {"cell": {"a": 4.409, "c": 6.319}, "sites": [["Mg", "1a", 0, 0, 0], ["Zn", "1c", 0.5, 0.5, 0.5], ["Te", "2g", 0, 0.5, 0.2651]], "relaxed_in": "r²SCAN+rVV10", "starting_structure": "a calculated one, made by putting other elements into a structure from the Materials Project or the Crystallography Open Database and relaxing it with the learned potential PET-OMat"}, "values": {"powder_d_pm_per_V": 21.0, "largest_d_with_pump_and_harmonic_polarised_alike_pm_per_V": 28.7, "light_polarised_for_that_d": "along [201]", "d_pm_per_V": {"d31": -24.9}, "refractive_indices_for_light_polarised": {"across c": 2.512, "along c": 2.48}, "miller_ratio_pm_per_V": 0.145}, "ground_state": {"method": "r²SCAN+rVV10", "program": "dft", "energy_above_hull_meV_per_atom": 21, "magnetic_order": "none"}, "notes_on_the_results": {"notes": ["Miller's ratio is the powder's d over the cube of the mean linear susceptibility. The run bounds its own numerical error at 0.01 pm/V in an entry of d.", "The remaining notes are on the crystal's structure and ground state.", "Another structure of this formula, one from Alexandria in space group I-42d, lies 6 meV per atom below the crystal."]}, "run_times": {"this_property": ["r²SCAN DFPT Raman tensors and χ⁽²⁾ with their ground state (4 atoms, 100 k-points, 486-point k-mesh for the density and further k-points of its own for the field's response): 2.2 min on 16 vCPUs (AMD EPYC)."]}}